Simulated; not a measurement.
{"formula": "PtZr6N4", "space_group": "Cmcm", "property": "optical response and colour of a metal", "method": {"name": "r²SCAN", "program": "dft", "known_error": "In our tests on 21 metals, its reflectance near 633 nm missed the measured one by 4 percentage points in the median, but by 19 to 28 in copper, TiN and AuAl₂, and in an earlier test by 38 in VN."}, "notes": ["The spectrum is that of independent particles, without local fields or spin–orbit coupling. The free electrons' damping isn't calculated, but taken as 0.1 eV. The transitions between bands are smeared by 0.1 eV, and their lifetimes, which would smooth peaks and dips, are left out.", "A reflectance is a flat surface's at normal incidence, and the colour is that of its mirror reflection in daylight. They and ε are means over polarisations. The film is free-standing and has that mean ε, and the sunlight is AM1.5G. The sphere is far smaller than the wavelength, and a value for a range is a mean over photon energy.", "The lowest plasmon is taken as the first energy at which ε₁ rises through zero with an ε₂ under 2, or under 5 if that zero is sharp. The strongest peak of energy loss can lie far higher. Over 8 eV ε₁ often grazes zero, so the plasmon can be many eV wide, and another zero could have counted. Its energy hasn't been tested against measurement."], "values": {"unscreened_plasma_energy_of_free_electrons_eV": 3.51, "least_unscreened_plasma_energy_over_polarisations_eV": 2.39, "polarisation_of_plasmon_and_onset": "along a", "lowest_plasmon_eV": 15.11, "interband_onset_eV": null, "reflectance_percent": {"450 nm": 50, "550 nm": 57, "633 nm": 62, "650 nm": 62}, "permittivity_at_633_nm": {"ε1": -6.2, "ε2": 18}, "interband_ε2": {"0.5 eV": 86, "0.75 eV": 56, "1 eV": 36, "1.25 eV": 30, "1.5 eV": 22, "2 eV": 17, "3 eV": 7.9, "5 eV": 7.8}, "plasmonic_quality_−ε1/ε2_at_633_nm": 0.34, "colour_CIELAB": {"L*": 81, "a*": 0, "b*": 8, "C*": 8}, "sunlight_absorbed_by_an_opaque_piece_percent": 38, "daylight_through_a_10_nm_film_percent": 29, "width_of_hyperbolic_range_eV": 0.0, "absorption_of_a_small_sphere_in_water_um2_per_um3": {"400 to 700 nm": 24, "700 to 1350 nm": 4.6}, "mean_interband_ε2_from_800_to_2500_nm": 43}, "structure": {"cell": {"a": 3.315, "b": 11.072, "c": 17.257}, "sites": [["Pt", "4c", 0, 0.1597, 0.25], ["Zr", "4a", 0, 0, 0], ["Zr", "4c", 0, 0.8498, 0.25], ["Zr", "8f", 0, 0.2763, 0.0787], ["Zr", "8f", 0, 0.462, 0.6498], ["N", "8f", 0, 0.0951, 0.6205], ["N", "8f", 0, 0.3626, 0.539]], "relaxed_in": "r²SCAN", "starting_structure": "a calculated one from the Alexandria database"}, "ground_state": {"method": "r²SCAN", "program": "dft", "energy_above_hull_meV_per_atom": 24, "magnetic_order": "none"}, "notes_on_the_results": {"notes": ["The free electrons' plasma energy is 3.51 eV (4.5 along a, 3.4 along b and 2.4 along c). The plasmon is given for light polarised along a, where the crystal conducts best. That polarisation's ε₁ first rises through zero at 3.35 eV, but with an ε₂ of 5.1 that is too damped to count as a plasmon. The lowest zero that is sharp, or has little loss, is the plasmon at 15.11 eV.", "For light polarised along a, the ε₂ of the transitions between bands is already over 1 at 0.3 eV, the lowest energy that is looked at, so no onset is given. A clear window, in which it stays under 1 just above the plasmon, is looked for only where the plasmon lies under 5 eV.", "At 633 nm, depending on the polarisation, it reflects 67% along a, 59% along b and 59% along c, a contrast of 7 points by the unrounded values.", "Between 0.5 and 5 eV, a small sphere of it in water absorbs with its most prominent peak at 3.24 eV, where its cross-section for each volume is 44 μm² per μm³ and ε is −0.74 + 5.2i for the polarisation that absorbs most. The sphere's plasmon needs ε₁ near −3.5 and a small ε₂.", "From 0.34 eV to 1.88 eV, ε₁ is negative for one polarisation and positive for another, and that is the widest of several such stretches. But to count as hyperbolic it has to be larger in size than ε₂ in both, and no such range is 0.05 eV wide. Within that stretch it comes nearest at 1.02 eV, where ε is −34 + 37i along a, −14 + 39i along b and 11 + 34i along c."]}, "run_times": {"this_property": ["r²SCAN single point with independent-particle optics (22 atoms, 216 k-points, 108-point k-mesh for the optics, 279 bands, k·p interpolation between the k-points): 2.5 min on 16 vCPUs (Intel Xeon)."]}}